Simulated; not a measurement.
{"formula": "KCaTmBr6", "space_group": "P-31c", "property": "refractive index and optical absorption", "method": {"name": "r²SCAN+rVV10 by independent particles, moved to HSE06's gap, without excitons, local fields, phonons or spin–orbit coupling", "program": "our DFT code", "known_error": "We have no test with 4f electrons held in the core, and in our tests on 54 other crystals with direct gaps over 1.2 eV, it missed the refractive index measured below the gap by 3% on average."}, "notes": ["The 4f electrons of Tm are held in the core, so every transition from or to them is missing, and the real crystal can absorb light below these onsets.", "The onsets rest on HSE06's gap, which is too narrow in such halides, and leave out excitons, which lower a real edge and so take back part of that error. In our tests on five, that gap lay from 1.5 eV under the measured edge of absorption to 0.3 above it.", "The remaining notes are on the crystal's structure and ground state.", "Tm is calculated as trivalent, with its 4f electrons held in the core, so their moment and levels are left out. Its PAW file is pslibrary's, regenerated with an added f projector that was set by agreement with VASP.", "Tm's empty 4f level may really lie below the conduction band, and narrow the gap.", "The gap in r²SCAN+rVV10 is usually too narrow, unless a real 4f level lies inside it."], "values": {"refractive_index_at_long_wavelengths": 1.74, "electronic_permittivity": 3.02, "refractive_index_at_589_nm": 1.77, "refractive_index_at_589_nm_by_polarisation": {"across c": 1.77, "along c": 1.76}, "birefringence_at_long_wavelengths": 0.011, "birefringence_at_589_nm": 0.012, "abbe_number": 34, "onset_of_direct_absorption_at_1_per_μm_eV": 5.99, "onset_above_band_gap_eV": 0.08, "onset_of_direct_absorption_at_10_per_μm_eV": 6.1, "direct_absorption_at_589_nm_per_μm": 0, "efficiency_of_an_ideal_solar_cell_0.5_μm_thick_by_direct_absorption_percent": 0.0}, "structure": {"cell": {"a": 7.293, "c": 13.608}, "sites": [["K", "2b", 0, 0, 0], ["Ca", "2c", "1/3", "2/3", 0.25], ["Tm", "2d", "2/3", "1/3", 0.25], ["Br", "12i", 0.0132, 0.3743, 0.6323]], "relaxed_in": "r²SCAN+rVV10", "starting_structure": "a calculated one from the Alexandria database"}, "ground_state": {"method": "r²SCAN+rVV10", "program": "our DFT code", "energy_above_hull_meV_per_atom": 6, "magnetic_order_without_4f_moments": "none"}, "notes_on_the_results": {"notes": ["Every transition is moved up by 0.77 eV, which makes the least direct gap 5.94 eV, as in HSE06. The band gap in HSE06 is 5.91 eV, and without phonons nothing is absorbed between the two.", "The transition across r²SCAN+rVV10's least direct gap, at M, is forbidden or nearly so: its Kane energy 2|p|²/m is under 0.01 eV. The first transition at that point whose mean Kane energy is 1 eV or more lies 0.45 eV higher.", "The polarisations' onsets lie close together: their spread, from where one reaches 1 per μm to where all do, is 0.04 eV.", "Up to 13 eV, the mean ε₂, smoothed by 0.1 eV, has peaks of 4.7 at 6.6 eV, 3.2 at 7.5 eV and 4.7 at 8.8 eV."]}, "run_times": {"this_property": ["Our DFT code, HSE06 single point with band energies (18 atoms, 12 k-points, bands at 3 k-points): 3.5 min on 16 vCPUs (Intel Xeon).", "Our DFT code, r²SCAN+rVV10 single point with independent-particle optics (18 atoms, 32 k-points, 199 bands, k·p interpolation between the k-points): 2.9 min on 4 vCPUs (Intel Xeon).", "Our DFT code, r²SCAN+rVV10 single point with independent-particle optics (18 atoms, 32 k-points, 1 k-point for the optics, 77 empty bands): 71 s on 4 vCPUs (Intel Xeon).", "Together these used 73 vCPU-minutes."]}}